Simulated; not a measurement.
{"formula": "BaGe2P2", "space_group": "P4_2mc", "property": "lattice thermal conductivity", "of": {"temperature_K": 300}, "method": {"name": "the phonons' Boltzmann equation with three-phonon, four-phonon and isotope scattering, and wave-like tunnelling between branches, on forces from r²SCAN", "program": "The DFT code, phono3py 4.13 and FourPhonon 1.3, with our own scripts for the force constants", "known_error": "In our test of r²SCAN near 300 K on 44 crystals that are bonded in three dimensions, it lay typically 13% above single crystals' measured values and 50% above polycrystals', and one in ten was off by a factor of 2."}, "notes": ["The conductivity is a mean over directions, for the perfect lattice as it is at 0 K, whether or not that survives to this temperature.", "The force constants were fitted to the forces in 70 randomly displaced supercells, with Born charges found by perturbation theory with r²SCAN.", "The strongest bonds set the cubic forces' share, which says little of a loosely held atom.", "The carriers' medians are weighted by the heat that each mode carries, and that of the free path needn't be the product of the other two. These medians follow whichever modes still carry the heat, so more scattering can raise them.", "Branches are counted from the lowest at each wavevector.", "The phonons' mesh has 343 wavevectors, and a listed mode's share of the heat is that of all its equivalent wavevectors together. The modes nearest Γ also stand for the longer waves that the mesh misses, so their shares, and those of the lowest frequencies, depend on the mesh.", "Tunnelling between branches is in the conductivity, and is left out of the shares of the heat and of the medians.", "The grains' walls are taken to scatter every phonon. The values by axis within one grain have the bulk crystal's tunnelling.", "An element's sites are numbered in the order in which the structure lists them.", "Wavevectors q are in the reciprocal axes of the conventional cell."], "structure": {"cell": {"a": 7.66, "c": 8.54}, "sites": [["Ba", "2a", 0, 0, 0], ["Ba", "2c", 0, 0.5, 0.0287], ["Ge", "4e", 0.1666, 0.5, 0.6174], ["Ge", "4e", 0.3321, 0.5, 0.369], ["P", "8f", 0.2349, 0.2503, 0.7588]], "relaxed_in": "r²SCAN", "starting_structure": "a measured one from the Crystallography Open Database"}, "values": {"conductivity_W_per_m_K": 2.2, "conductivity_by_axis_W_per_m_K": {"a": 2.2, "b": 2.2, "c": 2.3}, "isotopically_pure_conductivity_W_per_m_K": 2.3, "conductivity_in_100_nm_grains_W_per_m_K": 1.3, "conductivity_by_axis_within_one_100_nm_grain_W_per_m_K": {"a": 1.3, "b": 1.3, "c": 1.2}, "frequency_below_which_heat_is_carried_in_100_nm_grains_cm-1": {"50%": 42, "90%": 118}, "percent_of_heat_by_the_lowest_three_branches_in_100_nm_grains": 60, "lattice_thermal_diffusivity_mm2_per_s": 1.5, "isochoric_heat_capacity_MJ_per_m3_K": 1.52, "heat_carriers": {"median_free_path_nm": 69, "median_speed_km_per_s": 2.6, "median_lifetime_ps": 28, "percent_of_heat_capacity_that_carries_half_the_heat": 0.27}, "frequency_below_which_heat_is_carried_cm-1": {"50%": 30, "90%": 84}, "percent_of_heat_by_frequency_cm-1": {"0 to 40": 69, "40 to 60": 13, "60 to 80": 6, "80 to 100": 5, "100 to 120": 1, "120 to 140": 2, "over 140": 4}, "percent_of_heat_by_branch": {"1": 16, "2": 34, "3": 27, "4": 1, "5": 2, "6": 2, "7 to 60": 18}, "modes_that_carry_the_most_heat": [{"branch": 2, "at": "q = (1/7, 0, 1/7)", "equivalent_wavevectors": 8, "frequency_cm-1": 23, "speed_km_per_s": 2.6, "lifetime_ps": 130, "percent_of_heat": 13.1}, {"branch": 3, "at": "q = (1/7, 0, 0)", "equivalent_wavevectors": 4, "frequency_cm-1": 30, "speed_km_per_s": 4.7, "lifetime_ps": 64, "percent_of_heat": 12.6}, {"branch": 3, "at": "q = (0, 0, 1/7)", "equivalent_wavevectors": 2, "frequency_cm-1": 26, "speed_km_per_s": 4.6, "lifetime_ps": 83, "percent_of_heat": 6.7}, {"branch": 2, "at": "q = (1/7, 1/7, 0)", "equivalent_wavevectors": 4, "frequency_cm-1": 27, "speed_km_per_s": 2.8, "lifetime_ps": 98, "percent_of_heat": 5.6}, {"branch": 3, "at": "q = (1/7, 0, 1/7)", "equivalent_wavevectors": 8, "frequency_cm-1": 39, "speed_km_per_s": 4.3, "lifetime_ps": 16, "percent_of_heat": 4.4}, {"branch": 2, "at": "q = (1/7, 1/7, 1/7)", "equivalent_wavevectors": 8, "frequency_cm-1": 30, "speed_km_per_s": 2.6, "lifetime_ps": 32, "percent_of_heat": 2.8}, {"branch": 1, "at": "q = (1/7, 1/7, 1/7)", "equivalent_wavevectors": 8, "frequency_cm-1": 27, "speed_km_per_s": 2.4, "lifetime_ps": 34, "percent_of_heat": 2.5}, {"branch": 1, "at": "q = (1/7, 0, 1/7)", "equivalent_wavevectors": 8, "frequency_cm-1": 20, "speed_km_per_s": 2.4, "lifetime_ps": 25, "percent_of_heat": 2.0}], "heat_capacity_weighted_anharmonic_linewidth_percent_of_frequency": 1.8, "cubic_forces_at_classical_thermal_displacements_percent_of_harmonic": 18, "four_phonon_percent_of_heat_carrying_phonons_scattering": 8, "tunnelling_percent_of_conductivity": 7}, "ground_state": {"method": "r²SCAN", "program": "dft", "energy_above_hull_meV_per_atom": 0, "magnetic_order": "none"}, "notes_on_the_results": {"notes": ["The conductivity would be 9% higher without four-phonon scattering, and unchanged in the relaxation-time approximation.", "Our own correction for the longest sound waves, which phono3py's mesh samples poorly, gives 19% of the conductivity.", "Tunnelling isn't calculated again for the mean values without four-phonon scattering, with one isotope of each element and in grains, but is held at 0.15 W/(m K).", "By the fitted force constants, the lowest optical mode at Γ is 50 cm⁻¹, moving the atoms mostly perpendicular to c, with 98% of its kinetic energy on Ba (57% on Ba1 and 42% on Ba2); and the lowest mode of the waves that double the cell, at X, is 41 cm⁻¹, moving the atoms mostly perpendicular to c, with 49% of its kinetic energy on Ba (49% on Ba2), 39% on Ge (23% on Ge2 and 16% on Ge1) and 12% on P.", "A separate calculation of its harmonic spectrum, by frozen waves, found no imaginary mode at its own wavevectors.", "The remaining notes are on the crystal's structure and ground state.", "At its size, the gap in r²SCAN is typically 20 to 40% too narrow, by our tests, and can be under half the real one."]}, "run_times": {"this_property": ["Drawing of randomly displaced supercells: 2 s on 4 vCPUs (Intel Xeon).", "r²SCAN single point, 74 runs: from 10 s (60 atoms, 4 k-points) to 51 s (100 atoms, 2×2×2 k-mesh) on 16 vCPUs, summing to 31 min.", "r²SCAN DFPT permittivity and Born charges with their ground state (20 atoms, 48 k-points, 192-point k-mesh for the density and further k-points of its own for the field's response): 2.2 min on 16 vCPUs (AMD EPYC).", "phono3py and FourPhonon, phonon Boltzmann transport with three-phonon scattering and randomly sampled four-phonon processes, after a fit of force constants to given forces (20 atoms, 343 three-phonon q-points): 2.8 min on 16 vCPUs (AMD EPYC).", "Together these used 9.5 vCPU-hours."]}}